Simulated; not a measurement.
{"formula": "BiOCl", "space_group": "P4/nmm", "property": "point defect", "of": {"defect": "V on Bi's site"}, "method": {"name": "DD-RSH-CAM supercell at one k-point, with the atoms held where r²SCAN+rVV10 left them after a search in PBEsol, and corrected for its size", "program": "Our DFT code for the hybrid's energies, with VASP 6.6.1 for the search and the defect's orbitals, our DFT code for the band gap and the permittivities, and pydefect 0.10.1 for the correction", "known_error": "Only four levels of V to Ni in semiconductors were checked, which were 0.5 eV from measured ones on average and up to 1.2. Those checks against measurement, and any on this hybrid's levels in the notes, took its energies from VASP, and weren't repeated with our DFT code's, which are used here."}, "notes": ["Charges from +3 to −2 were calculated, in a supercell of 48 atoms whose images lie 10.7 Å apart. There, at one mean-value k-point, away from Γ, VASP relaxed 27 defect structures with PBEsol, and then, with r²SCAN+rVV10, the best at each charge that the defect held. A relaxation stops, often at its first step in the second functional, once it is predicted to gain under 4 meV more in the first or 8 meV in the second, and that gain is counted. One that runs out of steps may have up to 50 meV left. The size correction (after Kumagai and Oba) uses a static permittivity of 12 to 59 by axis.", "Only the nearest neighbours are listed, so longer bonds may be left out.", "In our tests on nine oxides of Zn, Cd or main-group metals, DD-RSH-CAM's gap was always wider than the measured one, by 0.7 eV on average. So this gap may be too wide, and levels may lie nearer one edge or both than is given.", "The remaining notes are on the crystal's structure and ground state.", "Without spin–orbit coupling, a wide gap in r²SCAN+rVV10 of an oxide of Bi is typically within about 10% of the measured edge of absorption.", "With spin–orbit coupling a gap in r²SCAN+rVV10 is usually too narrow, so it needn't be nearer the real one than the gap without."], "caution": "Some of these results are doubtful; see the notes after them.", "values": {"host_band_gap_eV": 4.06, "stable_charges": [2, 1, 0, -1], "further_charges_may_be_stable": true, "transition_levels": [{"charges": "+2/+1", "above_valence_band_eV": 0.57, "below_conduction_band_eV": 3.49}, {"charges": "+1/0", "above_valence_band_eV": 1.12, "below_conduction_band_eV": 2.94}, {"charges": "0/-1", "above_valence_band_eV": 3.29, "below_conduction_band_eV": 0.77}]}, "structure": {"origin_choice": 2, "cell": {"a": 3.887, "c": 7.377}, "sites": [["Bi", "2c", 0.25, 0.25, 0.17], ["O", "2a", 0.75, 0.25, 0], ["Cl", "2c", 0.25, 0.25, 0.6492]], "relaxed_in": "r²SCAN+rVV10", "starting_structure": "a measured one from the Crystallography Open Database"}, "ground_state": {"method": "r²SCAN+rVV10", "program": "our DFT code", "energy_above_hull_meV_per_atom": 0, "magnetic_order": "none"}, "notes_on_the_results": {"notes": ["VASP then ran DD-RSH-CAM on five of the defect's structures and on the perfect cell, with the atoms held. Those are the states that were stable in r²SCAN or might become so, with any other spin that lay lowest in PBEsol but that neither of the two could hold, and the hybrid hasn't tested any other charge. The valence-band top is the perfect cell's highest level, moved by r²SCAN's step from its k-point to the true top, and the gap of 4.1 eV is DD-RSH-CAM's by our DFT code. These values leave out spin–orbit coupling, which narrows the ground state's gap by 0.33 eV. DD-RSH-CAM's share of exact exchange falls from 100% at short range to 18% at long range, which is the inverse of the crystal's electronic permittivity, and is half way between at 0.4 Å. Our DFT code then ran each of VASP's DD-RSH-CAM supercells again, with its own PAW files, starting from VASP's spins, and sought no other spin. The hybrid's energies and forces, the potentials for its size corrections and the perfect cell's levels are all our DFT code's. VASP's runs give only the shapes and heights of the defect's orbitals, which decide whether a state counts, and the atoms' shares of the spin.", "A charge of +3 isn't counted, since its last carriers may belong to the host, and stay near the defect only in so small a cell. But it may be a real state of the defect.", "As the Fermi level rises through the gap, the defect's charge seems to go from +3 to +2, then +1, then 0, then −1. (+3/+2) isn't settled, and came out 0.29 eV above the valence-band top and 3.77 eV below the conduction-band bottom. (+2/+1) lies 0.57 eV above the valence-band top and 3.49 eV below the conduction-band bottom. (+1/0) lies 1.12 eV above the valence-band top and 2.94 eV below the conduction-band bottom. (0/−1) lies 3.29 eV above the valence-band top and 0.77 eV below the conduction-band bottom.", "Counting from the valence-band top, the study from r²SCAN+rVV10's energies, in HSE06's gap of 3.6 eV, has (+2/+1) at 1.39 eV; (+1/0) at 1.72 eV; (0/−1) at 3.20 eV. That puts (+2/+1) 2.19 eV, (+1/0) 1.86 eV and (0/−1) 0.38 eV below HSE06's conduction-band bottom. That study's figures are by VASP.", "At a charge of +2, it has 4 O at 1.90 Å and 2 Cl at 2.39 Å, where Bi had 4 O at 2.31 Å and 4 Cl at 3.05 Å (of which 2 Cl are now 3.53 Å away), and lies 0.6 Å off the site, and 2 Cl atoms have moved 1.1 Å towards the defect's site. At a charge of +1, with one unpaired electron and 82% of the atoms' spin on one V, it has 4 O at 1.96 Å and 2 Cl at 2.45 Å, where Bi had 4 O at 2.31 Å and 4 Cl at 3.05 Å (of which 2 Cl are now 3.46 Å away), and lies 0.6 Å off the site, and 2 Cl atoms have moved 1.0 Å towards the defect's site. At a charge of +3, with one unpaired electron and 43% of the atoms' spin on two Cl, it has 4 O at 1.89 Å and 2 Cl at 2.39 Å, where Bi had 4 O at 2.31 Å and 4 Cl at 3.05 Å (of which 2 Cl are now 3.63 Å away), and lies 0.7 Å off the site, and 2 Cl atoms have moved 1.2 Å towards the defect's site. At a charge of 0, with two unpaired electrons and 94% of the atoms' spin on one V, it has 4 O at 1.99 to 2.05 Å and 1 Cl at 2.53 Å, where Bi had 4 O at 2.31 Å and 4 Cl at 3.05 Å (of which 3 Cl are now 3.28 to 3.45 Å away), and lies 0.5 Å off the site, and one Cl atom has moved 0.7 Å towards the defect's site. At a charge of −1, with three unpaired electrons and 96% of the atoms' spin on one V, it has 4 O at 2.06 to 2.13 Å and 1 Cl at 3.22 Å, where Bi had 4 O at 2.31 Å and 4 Cl at 3.05 Å (of which 3 Cl are now 3.28 to 3.31 Å away), and lies 0.5 Å off the site.", "At a charge of +2, DD-RSH-CAM leaves a force of 1.3 eV/Å, net of any in the perfect cell, on an atom, so that state might gain up to some tenths of an eV by relaxing.", "Where V has a partly filled d or f shell, its levels are less sure, since its structures and spins come from semilocal functionals, and a hybrid too can misplace such a shell. That near the valence-band top, and at so high a charge, (+3/+2) may not lie in the gap at all, given the error of the correction for the cell's size."]}, "run_times": {"this_property": ["Our DFT code, r²SCAN DFPT permittivity and Born charges with their ground state (6 atoms, 72 k-points, further k-points of its own for the field's response): 16 s on 4 vCPUs (AMD EPYC).", "Our DFT code, RPA@r²SCAN dielectric matrix at one q-point with its ground state (6 atoms, 4 k-points, 1,000 empty bands, 150 eV screening cutoff): 12 s on 16 vCPUs (Intel Xeon).", "Our DFT code, DD-RSH-CAM single point (6 atoms, 72 k-points): 33 s on 16 vCPUs (Intel Xeon).", "Our DFT code, DD-RSH-CAM's screened stand-in single point with band energies (6 atoms, 72 k-points, bands at 3 k-points): 30 s on 16 vCPUs (Intel Xeon).", "Our DFT code, r²SCAN single point, 2 runs (6 atoms): 3 s (72 k-points) and 6 s (384 k-points) on 4 vCPUs (AMD EPYC).", "Our DFT code, r²SCAN single point with band energies, 4 runs (6 atoms, 72 k-points): from 4 s (bands at 10 k-points) to 7 s (bands at 51 k-points) on 4 vCPUs (AMD EPYC), summing to 22 s.", "Our DFT code, HSE06 single point with band energies (6 atoms, 75 k-points, bands at 4 k-points): 16 s on 16 vCPUs (AMD EPYC).", "Our DFT code, r²SCAN single point with band energies (6 atoms, 216 k-points, bands at 4 k-points): 6 s on 4 vCPUs (AMD EPYC).", "Our DFT code, r²SCAN DFPT Γ-point phonons, permittivity and Born charges with their ground state (6 atoms, 72 k-points, further k-points of its own for the field's response): 26 s on 4 vCPUs (AMD EPYC).", "Our DFT code, r²SCAN DFPT Γ-point phonons with their ground state (6 atoms, 300 k-points): 18 s on 16 vCPUs (AMD EPYC).", "pydefect, finite-size charge corrections, 34 runs: 2 to 4 s each on 4 vCPUs (AMD EPYC), summing to 78 s.", "Our DFT code, DD-RSH-CAM single point of a supercell, 6 runs (48 atoms, 1 k-point): from 2.9 min to 9.2 min (spin-polarised) on 4 vCPUs (Intel Xeon), summing to 35 min.", "Its runs, timed or not, include those on the perfect crystal, and the semilocal search for the defect's structures."]}}